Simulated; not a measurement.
{"reaction": "BBr3(thf) → BBr3 + THF", "what": "Loss of thf from tribromo(tetrahydrofuran)boron as a neutral molecule, in the gas", "ligands": {"thf": "tetrahydrofuran"}, "about": "Each species is calculated as one uncharged molecule in vacuum, in its lowest form found, whatever its form in a real solid, liquid or vapour. Molecules are chosen to fill series, and some have never been made.", "series": ["Loss of thf from MBr3(thf) as a neutral molecule, in the gas", "Loss of L from BBr3L as a neutral molecule, in the gas", "Loss of thf from B(thf)Z3 as a neutral molecule, in the gas"], "method": {"program": "The DFT code, in Gaussian basis sets, with all electrons and scalar relativity (X2C).", "structures": "Shapes, conformers and spins were searched with the learned potential OrbMol-v2. The lowest few of each spin were then relaxed in PBE0-D3(BJ), which also gave the harmonic vibrations. That used x2c-TZVPPall on C and H, and the energies' basis on other atoms.", "energies": "Single points on those structures, each with a search for lower electronic states, in x2c-TZVPPall (quadruple zeta from K on) with added diffuse functions, and with no counterpoise correction. Open shells are unrestricted, and so is a singlet where that lowers it. Each species has the spin that is lowest in ωB97M-V, which is the main method. ωB97M(2) is a double hybrid.", "CCSD(T)": "On restricted Hartree–Fock orbitals, in x2c-TZVPPall, plus MP2's change on going to x2c-QZVPPall with added diffuse functions. Hf to Hg instead have cc-pwCVTZ-PP and cc-pwCVQZ-PP, with core potentials. The valence is correlated, with any shells just under it, and the rest is frozen. It isn't extrapolated to a complete basis.", "thermal_terms": "An ideal gas at 1 bar, of rigid rotors with PBE0-D3(BJ)'s unscaled harmonic vibrations. The entropy of modes under about 100 cm⁻¹ is damped by Grimme's formula. Only one conformer counts, so entropies and free energies of floppy molecules are rough. All the methods share these terms, and the spin–orbit shift.", "charges_and_bond_orders": "Intrinsic charges and spin populations come from the DFT code's own form of intrinsic atomic orbitals, and bond orders are Wiberg–Mayer indices in similar orbitals.", "spin_orbit_coupling": "Only degenerate radicals' first-order lowering is counted, from their PBE0 orbitals, or for a free atom from the DFT code's built-in PBE atom."}, "check_against_measurements": "On 25 measured binding enthalpies of neutral ligands (mostly CO on transition metals, and amines and ethers on group 13), ωB97M-V is off by a mean of 13 kJ/mol (12%), and misses the marks that were set beforehand. Its changes between like molecules are 52% off, and 23 of the 27 clear ones have the right sign. The other methods' mean errors are PBE0-D3(BJ) 14% (a miss), r²SCAN-D4 17% (a miss), ωB97M(2) 27% (a miss), CCSD(T) 9.9% on 18. CCSD(T)'s leaves out 2 cases with a free Cu atom or opposed spins, withheld by a rule made after this check showed that such values can be far off.", "check_of_the_search": "Of 139 random reactions that were searched again, with 2.5 times the effort and other random starts, 0 of 263 species and 2 of 32 saddles came out over 4 kJ/mol lower. The largest fall in a barrier was 41 kJ/mol (13%). The reaction enthalpies moved by a mean of 0.1 kJ/mol (0.04%). That leaves out 1 whose repeat hadn't ended.", "products_less_reactants": {"enthalpy_at_298_K_kJ_per_mol": {"ωB97M-V": 84.9, "PBE0-D3(BJ)": 76.4, "r²SCAN-D4": 72.8, "ωB97M(2)": 85.8, "CCSD(T)": 86.6}, "agreement": "The 5 values agree on its sign. They span 14 kJ/mol, or 16% of ωB97M-V's.", "its_parts_kJ_per_mol": {"ωB97M-V electronic energy": 93.3, "spin–orbit shift": 0.0, "PBE0-D3(BJ) zero-point energy": -9.1, "heating to 298 K": 0.7}, "PBE0-D3(BJ)_entropy_at_298_K_J_per_mol_K": 176, "ωB97M-V_Gibbs_energy_at_1_bar_kJ_per_mol": {"298 K": 33, "500 K": -4, "700 K": -39}, "D3(BJ)_dispersion's_part_of_PBE0's_value_kJ_per_mol": 22.0}, "the_broken_bond_in_PBE0-D3(BJ)": {"ligand": "thf", "distances_Å": {"B–O": 1.554}, "bond_order": 0.67, "relaxed_force_constant_N_per_m": 184, "ligand's_intrinsic_charge_e": 0.43, "ligand's_Bader_charge_e": 0.02, "electronic_energy_to_part_the_unrelaxed_fragments_kJ_per_mol": 197, "their_relaxation_afterwards_kJ_per_mol": {"the rest": -101, "the ligand": -11}}, "ceilings_on_the_rate": {"method": "A rough ceiling, as no path was searched: the equilibrium constant, times the rate at which the two products would rejoin if every collision of hard spheres 5 Å across did so, and at most kT/h. A barrier to rejoining, a change of spin or the need to line up makes the real rate lower, perhaps by powers of ten. It's the forward rate alone, in the high-pressure limit, so a small molecule at a reactor's pressure can be far slower, and a surface far faster. The rates aren't checked against measurements, and an error of 10 kJ/mol changes one 8-fold at 300 °C. The methods share their entropies, whose error can be tenfold too, and isn't in the spread.", "200 °C": {"log10_of_the_rate_per_s": {"ωB97M-V": 9.6, "PBE0-D3(BJ)": 10.5, "r²SCAN-D4": 10.9, "ωB97M(2)": 9.5, "CCSD(T)": 9.4}, "spread_across_methods_in_powers_of_ten": 1.5, "in_ωB97M-V": {"set_by": "the products' parting", "ΔH_kJ_per_mol": 82, "log10_of_the_prefactor_of_exp(−ΔH/RT)_per_s": 18.7}}, "300 °C": {"log10_of_the_rate_per_s": {"ωB97M-V": 11.2, "PBE0-D3(BJ)": 12.0, "r²SCAN-D4": 12.3, "ωB97M(2)": 11.1, "CCSD(T)": 11.0}, "spread_across_methods_in_powers_of_ten": 1.3, "in_ωB97M-V": {"set_by": "the products' parting", "ΔH_kJ_per_mol": 81, "log10_of_the_prefactor_of_exp(−ΔH/RT)_per_s": 18.5}}, "400 °C": {"log10_of_the_rate_per_s": {"ωB97M-V": 12.3, "PBE0-D3(BJ)": 12.9, "r²SCAN-D4": 13.1, "ωB97M(2)": 12.2, "CCSD(T)": 12.2}, "spread_across_methods_in_powers_of_ten": 1.0, "at the cap that kT/h sets": ["r²SCAN-D4"], "in_ωB97M-V": {"set_by": "the products' parting", "ΔH_kJ_per_mol": 79, "log10_of_the_prefactor_of_exp(−ΔH/RT)_per_s": 18.4}}}, "species": [{"species": "BBr3(thf)", "name": "tribromo(tetrahydrofuran)boron", "formula": "C4H8BBr3O", "spin": "singlet", "starts_relaxed": {"by the learned potential": 32, "by DFT, until clearly higher": 1}, "in_PBE0-D3(BJ)": {"bonds_to_the_centre": [{"ligand": "Br", "count": 1, "distances_Å": {"B–Br": 2.009}, "bond_order": 0.96, "relaxed_force_constant_N_per_m": 174, "ligand's_intrinsic_charge_e": -0.18}, {"ligand": "Br", "count": 2, "distances_Å": {"B–Br": 1.983}, "bond_order": 1.01, "relaxed_force_constant_N_per_m": 202, "ligand's_intrinsic_charge_e": -0.14}, {"ligand": "thf", "count": 1, "distances_Å": {"B–O": 1.554}, "bond_order": 0.67, "relaxed_force_constant_N_per_m": 184, "ligand's_intrinsic_charge_e": 0.43}], "angles_degrees": {"Br–B–Br": [112], "Br–B–O": [106, 107]}, "centre's_charge_e": {"intrinsic": 0.04, "Bader": 1.69}, "dipole_moment_D": 7.27, "highest_filled_level_eV": -7.23, "orbital_gap_eV": 6.64, "zero_point_energy_kJ_per_mol": 332.2, "entropy_at_298_K_J_per_mol_K": 445, "strongest_harmonic_infrared_bands_[cm⁻¹,km/mol]": [[571, 74], [679, 218], [728, 122], [860, 90], [887, 132]], "atoms_Å": "B 0.000 0.000 0.000; Br -1.969 -0.140 -0.369; Br 0.570 -1.198 1.474; Br 1.095 -0.251 -1.637; C -0.301 3.364 1.710; C -0.774 3.569 0.278; C 0.030 2.552 -0.493; O 0.254 1.458 0.474; C -0.205 1.864 1.812; H 0.676 3.825 1.868; H -0.992 3.764 2.451; H -1.838 3.344 0.192; H -0.600 4.578 -0.094; H -0.481 2.125 -1.350; H 1.021 2.899 -0.779; H -1.171 1.387 1.975; H 0.527 1.485 2.516"}}, {"species": "BBr3", "name": "boron tribromide", "formula": "BBr3", "spin": "singlet", "starts_relaxed": {"by the learned potential": 16, "by DFT, until clearly higher": 3}, "in_PBE0-D3(BJ)": {"bonds_to_the_centre": [{"ligand": "Br", "count": 3, "distances_Å": {"B–Br": 1.894}, "bond_order": 1.24, "relaxed_force_constant_N_per_m": 291, "ligand's_intrinsic_charge_e": 0.02}], "angles_degrees": {"Br–B–Br": [120]}, "centre's_charge_e": {"intrinsic": -0.05, "Bader": 1.67}, "dipole_moment_D": 0.0, "highest_filled_level_eV": -8.27, "orbital_gap_eV": 6.2, "zero_point_energy_kJ_per_mol": 15.8, "entropy_at_298_K_J_per_mol_K": 324, "strongest_harmonic_infrared_bands_[cm⁻¹,km/mol]": [[834, 570]], "atoms_Å": "B 0.000 0.000 0.000; Br 0.045 -1.893 -0.015; Br -1.156 0.911 1.192; Br 1.111 0.983 -1.178"}}, {"species": "THF", "name": "tetrahydrofuran", "formula": "C4H8O", "smiles": "C1CCOC1", "spin": "singlet"}], "run_times": ["search over shapes, conformers and spins, with the learned potential OrbMol-v2, 3 runs (4 to 17 atoms): 16 to 89 s each on 4 vCPUs (AMD EPYC).", "PBE0-D3(BJ) relaxations and vibrations, in the DFT code (17 atoms): 531 s on 8 vCPUs (AMD EPYC).", "single points in four functionals, with PBE0's charges and bond orders, in the DFT code (17 atoms): 248 s on 8 vCPUs (AMD EPYC).", "PBE0-D3(BJ) relaxations and vibrations, in the DFT code, 2 runs (4 to 13 atoms): 22 to 361 s each on 4 vCPUs (AMD EPYC).", "single points in four functionals, with PBE0's charges and bond orders, in the DFT code, 2 runs (4 to 13 atoms): 46 to 73 s each on 4 vCPUs (AMD EPYC).", "CCSD(T) in a triple-zeta basis, and MP2 in a quadruple-zeta one, in the DFT code (17 atoms): 28 s on one H200.", "CCSD(T) in a triple-zeta basis, and MP2 in a quadruple-zeta one, in the DFT code (4 atoms): 27 s on 8 vCPUs (AMD EPYC).", "CCSD(T) in a triple-zeta basis, and MP2 in a quadruple-zeta one, in the DFT code (13 atoms): 18 s on 16 vCPUs (AMD EPYC).", "PBE0-D3(BJ) single points of the two unrelaxed fragments, in the DFT code (4 atoms): 11 s on 8 vCPUs (AMD EPYC)."]}